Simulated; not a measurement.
{"formula": "Mg6In2Al", "space_group": "C2/c", "property": "relaxed structure and formation energy", "method": {"name": "r²SCAN", "program": "dft", "known_error": "On alloys and other crystals with few anions or none in our tests, it missed measured formation enthalpies by 0.05 eV per atom and volumes by 1.5% on average. Its competing phases and elements may have used any of our builds. Put on one zero, their energies agreed within 0.13 meV per atom in nine of ten, but about one magnetic run in fifty ended in another state."}, "notes": ["A learned potential took the relaxation's first steps, and DFT finished it. No distortion of lower symmetry was looked for, except any that an order of spins or orbitals brings, so the crystal may be unstable against one.", "The hull is built from a list of measured and predicted phases of these elements, in the same method. Most of those were relaxed by a learned potential and then loosely by DFT, which in a few left the potential's cell as it was.", "The states at the Fermi level are averaged over about 0.1 eV.", "A label such as Mg1 counts that element's sites, in the structure's order.", "The formation energy is relative to hcp Mg, tetragonal In and fcc Al."], "caution": "Some of these results are doubtful; see the notes after them.", "values": {"formation_energy_eV_per_atom": -0.025, "energy_above_hull_meV_per_atom": 74, "cohesive_energy_eV_per_atom": 2.1, "band_gap_eV": 0.0, "states_at_fermi_level_per_eV_per_atom": 0.42, "unenhanced_sommerfeld_coefficient_mJ_per_K2_per_mol_of_atoms": 1.0, "density_g_per_cm3": 3.36, "volume_Å3_per_atom": 22.11, "magnetic_order": "none", "dimensions_of_bonding": 3, "is_polar": false, "nearest_neighbours_Å": {"Mg–Mg": 2.96, "Mg–Al": 2.98, "Mg–In": 3.08}, "neighbours": {"Mg1": "1 Al at 3.03 Å, 5 Mg at 3.04 to 3.20 Å and 4 In at 3.08 to 3.14 Å", "Mg2": "5 Mg at 2.96 to 3.13 Å, 3 Al (1 at 2.98, 1 at 3.06 and 1 at 3.08 Å) and 2 In at 3.12 and 3.14 Å", "Mg3": "1 Al at 3.03 Å, 5 Mg at 3.04 to 3.14 Å and 4 In at 3.08 to 3.14 Å", "In": "10 Mg at 3.08 to 3.14 Å", "Al": "10 Mg at 2.98 to 3.08 Å"}, "shortest_distances_of_other_pairs_Å": {"Al–Al": 3.75, "In–In": 3.76, "In–Al": 3.83}, "lowest_mixture_of_other_formulas": [{"formula": "Mg3In", "space_group": "Pm-3m", "share_of_atoms": 0.889, "formation_energy_eV_per_atom": -0.111, "structure_is_from": "the Materials Project"}, {"formula": "Al", "share_of_atoms": 0.111}], "energy_above_that_mixture_meV_per_atom": 74}, "structure": {"cell": {"a": 14.194, "b": 10.656, "c": 5.376, "beta": 101.83}, "sites": [["Mg", "8f", 0.056, 0.1311, 0.023], ["Mg", "8f", 0.1067, 0.3802, 0.3093], ["Mg", "8f", 0.2179, 0.3742, 0.8631], ["In", "8f", 0.1677, 0.1246, 0.5791], ["Al", "4e", 0, 0.6224, 0.25]], "relaxed_in": "r²SCAN", "before_relaxation": {"source": "a calculated one from the Alexandria database", "space_group": "C2/c", "cell": {"a": 14.711, "b": 10.822, "c": 5.231, "beta": 101.95}, "sites": [["Mg", "8f", 0.0571, 0.1253, 0.0262], ["Mg", "8f", 0.1038, 0.3861, 0.3033], ["Mg", "8f", 0.2193, 0.3792, 0.8653], ["In", "8f", 0.1679, 0.1336, 0.5797], ["Al", "4e", 0, 0.6341, 0.25]]}}, "notes_on_the_results": {"notes": ["Another structure of this formula, one from Alexandria in space group P-62m, lies 62 meV per atom below the crystal. That structure has a formation energy of −0.087 eV per atom and 21.9 Å³ per atom, and is listed with 9 atoms in its primitive cell. On its own mesh of k-points, that structure's gap is zero in r²SCAN.", "No moments survive from a start with parallel spins."]}, "run_times": {"relaxation_and_ground_state": ["The learned potential PET-MAD, first guess at the structure, which DFT may not use (18 atoms): 11 s on 4 vCPUs (AMD EPYC).", "r²SCAN single point (18 atoms, 30 k-points, spin-polarised): 37 s on 4 vCPUs (Intel Xeon).", "r²SCAN single point, 3 runs (18 atoms): from 9 s (80 k-points, light settings) to 20 s (80 k-points, spin-polarised, light settings) on 16 vCPUs (Intel Xeon), summing to 48 s.", "r²SCAN relaxation, 2 runs (18 atoms): 20 s (112 k-points, 5 steps) and 21 s (225 k-points, 4 steps) on 16 vCPUs (Intel Xeon).", "r²SCAN single point with band energies (18 atoms, 112 k-points, bands at 185 k-points): 35 s on 16 vCPUs (Intel Xeon).", "Together these used 36 vCPU-minutes."]}}